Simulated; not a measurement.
{"material": "amorphous SiO₂/largely crystalline HfO₂ with an oxide layer of 75% Ti and 25% Pr", "family": "dipole layers between amorphous silica and largely crystalline hafnia", "design": {"dopant": "Ti", "codopant": "Pr", "share": 25}, "added_cations_1e14_per_cm2": {"Pr": 1.81, "Ti": 5.44}, "method": "Learned potentials made this structure. NEP89 quenched the two films, and PET-MAD relaxed them, and then, with every mass set to 25 u, melted the middle of the stack at 5000 K, held it at 3200 K for 4.5 ps, cooled it to 1400 K in 9 ps and then to 100 K, and relaxed it. r²SCAN in our DFT code at 500 eV (PAW, Γ point, dipole correction) then relaxed it for up to 12 steps, towards 0.12 eV/Å. Atoms tagged 0 stayed where the potentials put them, and those tagged 2 moved as one body. The undoped stacks' and crystalline oxides' values were calculated beforehand in our DFT code, with the same PAW files. A threshold shift is the vacuum step of a blank, which is the same stack with a layer of HfO₂, less this stack's. The learned potential is poor for open 4f shells, so it melted La in place of Pr, and only the DFT relaxation tells the two apart. There Pr is trivalent, with its 4f electrons held in the core, so their levels are left out of the gap.", "check_against_measurements": "This method missed its check: for six elements, differences between mean shifts were 0.32 V off, where 0.25 was allowed and predicting no change gives 0.44. That supports a large change's direction, and not its size. The other quantities are unchecked. No measured shift was compared for Pr. Measured with Ti alone, in other stacks: about +0.25 V for 1 nm of its oxide (Maeng et al., Applied Physics Letters 96, 082905, 2010).", "limits": "There is no silicon channel, gate metal or fixed charge, and the layer was put at the interface by hand. The potentials have no explicit long-range electrostatics. PET-MAD's energies favour large dipoles more than r²SCAN's do, so it probably exaggerates differences between layers. The slab's free faces can set its gap. The melt's height is fixed by an assumed volume for each oxide, which the added thickness mostly repeats.", "note": "This is one small glass. Its step scatters from glass to glass by 0.6 to 1.2 V, depending on the layer, so only the mean of many is a prediction. A state's shares are as our DFT code divides it among the atoms, and another division would give other shares.", "caution": "Some of these results are doubtful; see the notes after them.", "zero_of_the_shifts": "The blank only adds HfO₂ to HfO₂, which should shift nothing, yet its vacuum step lies 0.26 ± 0.05 V from that of the stack with no layer, for an unknown cause. So the zero of these shifts is unsure by about that much, and those from the blank were mostly more negative than the measured ones. This layer's mean shift is negative from the blank and positive from the stack with no layer, so the calculation doesn't show which way it moves a threshold.", "threshold_shift_of_all_cells_V": {"mean": -0.144, "standard_error": 0.068, "cells": 127, "mean_from_the_stack_with_no_layer": 0.122}, "r2SCAN": {"vacuum_step_hafnia_less_silica_eV": -2.492, "slab_gap_eV": 2.76, "highest_filled_state_shares": {"O": 0.94, "Si": 0.02, "Hf": 0.01, "Ti": 0.02, "Pr": 0.01}, "lowest_empty_state_shares": {"O": 0.2, "Si": 0.0, "Hf": 0.05, "Ti": 0.75, "Pr": 0.0}, "threshold_shift_V": 0.921, "largest_force_left_eV_per_angstrom": 0.064, "dopants": {"Pr": {"effective_coordination_number": 4.6, "oxygen_bond_angstrom": 2.351, "share_of_its_oxygens_on_Si": 0.27, "share_of_its_oxygens_on_Hf": 0.64}, "Ti": {"effective_coordination_number": 4.41, "oxygen_bond_angstrom": 1.882, "share_of_its_oxygens_on_Si": 0.25, "share_of_its_oxygens_on_Hf": 0.62}}, "Si_O_Si_bridges": 43, "oxygens_on_one_Si": 10, "O_O_bonds": 0}, "structure_from_the_learned_potentials": {"cell_angstrom": [10.5, 10.5, 29.0], "elements": "O Si Si O O Si Si O O Si O O O O O O Si Si O O O O O Si O O O O O Si O O Si Si Si O O O O O Si O Si O O Si O Si O O O O O O Si Si Si O Si O Si O O O O O Si Si Si O O O O O O O Hf O O Hf Hf O Hf O Hf O O Hf O O O Hf O O Hf O Hf O O Hf O O O O Hf O O O Hf Hf O O O Hf O Hf O Hf O O O Hf O Hf O Hf O O O Hf O O Hf O O Hf O Hf O O O Hf O O Ti O O Ti O O Ti O Ti O O O O O O Ti O O Ti Pr O O Pr", "tags": "01110110100100100000110011110000010110001101001101000110001101001101100012212112121121211212222111121122221221122221211121122112121112212211212211111111111111111111111", "positions_angstrom": [[3.617, 1.126, 7.335], [10.474, 2.741, 10.934], [6.926, 8.506, 13.545], [8.132, 0.72, 10.28], [2.63, 7.328, 5.508], [6.958, 5.917, 11.687], [3.026, 2.108, 11.383], [6.095, 4.151, 5.745], [6.575, 4.408, 12.299], [1.507, 3.139, 6.131], [9.418, 0.23, 5.962], [2.031, 8.338, 9.976], [2.141, 4.634, 5.892], [0.182, 6.115, 5.954], [6.322, 2.926, 10.041], [10.441, 2.784, 5.799], [6.279, 2.517, 5.936], [1.749, 6.162, 6.284], [7.219, 9.412, 6.814], [8.988, 1.961, 7.885], [2.024, 9.192, 12.606], [3.369, 0.959, 12.405], [2.459, 2.173, 5.234], [8.832, 9.543, 6.915], [6.598, 1.927, 12.435], [4.32, 8.391, 11.086], [8.312, 5.77, 10.851], [0.682, 4.904, 13.002], [9.32, 8.074, 6.519], [2.61, 7.685, 8.604], [4.846, 8.746, 6.275], [6.202, 2.205, 7.535], [6.778, 5.261, 6.736], [0.426, 9.127, 13.189], [9.443, 6.507, 6.89], [0.05, 1.479, 9.89], [8.343, 1.27, 14.176], [1.699, 2.822, 7.726], [9.465, 6.393, 8.522], [7.808, 2.2, 5.484], [0.864, 6.313, 12.302], [7.359, 9.626, 12.425], [3.26, 8.761, 6.052], [0.293, 6.411, 10.79], [5.09, 1.649, 5.219], [9.194, 1.832, 6.26], [2.946, 1.626, 9.827], [2.725, 8.208, 11.447], [9.324, 9.931, 8.414], [10.13, 4.061, 10.006], [3.969, 6.852, 8.918], [2.619, 8.9, 7.529], [6.53, 4.688, 8.236], [9.348, 2.455, 12.055], [5.858, 3.071, 11.565], [3.077, 2.262, 8.362], [6.088, 8.315, 7.181], [6.265, 6.781, 6.691], [9.66, 5.624, 9.971], [1.509, 2.785, 11.655], [3.602, 1.123, 5.704], [4.252, 3.21, 11.504], [8.343, 5.433, 6.391], [1.749, 6.509, 7.892], [7.076, 0.831, 18.226], [0.243, 9.465, 14.806], [5.746, 3.326, 8.613], [9.243, 0.904, 9.113], [5.085, 7.517, 9.898], [5.972, 8.356, 8.814], [3.092, 10.142, 5.202], [4.138, 3.494, 8.462], [4.145, 5.24, 16.021], [0.286, 7.939, 21.775], [0.335, 9.69, 23.73], [9.436, 6.226, 19.865], [1.7, 9.688, 22.255], [1.423, 2.681, 20.112], [9.988, 10.142, 12.377], [6.949, 2.682, 22.273], [0.257, 7.904, 19.641], [5.538, 0.936, 21.785], [2.567, 2.652, 18.109], [9.173, 2.353, 16.705], [9.541, 4.433, 23.365], [6.156, 3.138, 14.943], [8.393, 9.686, 23.795], [0.116, 4.498, 19.669], [3.753, 4.044, 18.856], [8.061, 4.432, 21.987], [3.62, 2.414, 16.443], [6.949, 6.183, 22.273], [3.136, 9.686, 23.789], [8.395, 6.186, 23.795], [1.7, 2.688, 22.252], [9.389, 9.889, 19.61], [8.011, 6.264, 18.388], [1.63, 8.153, 18.189], [1.216, 4.252, 18.012], [6.952, 9.684, 22.269], [6.826, 8.059, 18.271], [0.831, 1.698, 14.452], [5.579, 2.682, 23.746], [5.534, 4.431, 21.787], [1.699, 6.188, 22.255], [2.815, 7.939, 21.971], [6.722, 4.488, 18.158], [8.064, 7.934, 21.982], [9.539, 7.935, 23.365], [5.394, 4.657, 19.649], [8.39, 6.276, 16.38], [5.535, 7.927, 21.786], [8.394, 2.682, 23.799], [9.541, 0.935, 23.364], [5.58, 6.18, 23.746], [9.808, 0.911, 15.416], [0.284, 4.437, 21.774], [7.939, 2.781, 18.249], [1.274, 0.932, 17.999], [8.98, 9.977, 16.786], [0.336, 2.688, 23.731], [5.574, 0.755, 19.666], [6.398, 2.679, 20.011], [4.282, 4.436, 23.367], [5.579, 9.684, 23.736], [2.731, 9.872, 18.243], [9.329, 7.935, 18.083], [2.818, 0.936, 21.969], [9.201, 4.527, 18.084], [4.283, 7.935, 23.367], [5.821, 6.294, 10.609], [4.428, 9.334, 19.311], [0.189, 0.973, 19.721], [2.814, 4.44, 21.971], [0.335, 6.186, 23.732], [9.501, 8.004, 15.952], [0.289, 0.942, 21.773], [4.284, 0.935, 23.366], [3.268, 9.698, 16.438], [9.327, 2.535, 19.658], [8.066, 0.934, 21.978], [9.884, 4.756, 16.119], [3.137, 2.687, 23.782], [3.137, 6.189, 23.786], [5.541, 7.914, 19.701], [1.431, 9.758, 20.156], [3.769, 1.202, 18.952], [7.59, 2.998, 13.863], [6.779, 9.662, 20.183], [6.742, 6.236, 20.166], [8.068, 9.582, 18.385], [1.163, 4.076, 15.505], [4.374, 3.652, 15.329], [3.229, 3.423, 13.923], [0.102, 7.522, 13.131], [8.089, 8.426, 14.666], [2.438, 6.749, 12.099], [1.415, 6.162, 20.068], [6.947, 7.007, 12.846], [8.354, 0.594, 12.083], [0.418, 6.535, 16.104], [8.804, 4.12, 14.554], [1.424, 3.387, 13.893], [3.836, 10.411, 14.319], [4.472, 6.564, 19.156], [5.487, 8.958, 14.099], [2.588, 6.11, 17.403]]}, "structure_after_r2SCAN": {"cell_angstrom": [10.5, 10.5, 29.0], "elements": "O Si Si O O Si Si O O Si O O O O O O Si Si O O O O O Si O O O O O Si O O Si Si Si O O O O O Si O Si O O Si O Si O O O O O O Si Si Si O Si O Si O O O O O Si Si Si O O O O O O O Hf O O Hf Hf O Hf O Hf O O Hf O O O Hf O O Hf O Hf O O Hf O O O O Hf O O O Hf Hf O O O Hf O Hf O Hf O O O Hf O Hf O Hf O O O Hf O O Hf O O Hf O Hf O O O Hf O O Ti O O Ti O O Ti O Ti O O O O O O Ti O O Ti Pr O O Pr", "tags": "01110110100100100000110011110000010110001101001101000110001101001101100012212112121121211212222111121122221221122221211121122112121112212211212211111111111111111111111", "positions_angstrom": [[3.617, 1.126, 7.335], [10.492, 2.766, 10.893], [7.024, 8.515, 13.507], [8.13, 0.756, 10.262], [2.63, 7.328, 5.508], [7.002, 5.934, 11.661], [3.04, 2.169, 11.359], [6.095, 4.151, 5.745], [6.591, 4.435, 12.277], [1.507, 3.139, 6.131], [9.418, 0.23, 5.962], [2.025, 8.353, 9.965], [2.141, 4.634, 5.892], [0.182, 6.115, 5.954], [6.356, 2.932, 10.029], [10.441, 2.784, 5.799], [6.279, 2.517, 5.936], [1.749, 6.162, 6.284], [7.219, 9.412, 6.814], [8.988, 1.961, 7.885], [2.067, 9.268, 12.552], [3.386, 1.088, 12.444], [2.459, 2.173, 5.234], [8.832, 9.543, 6.915], [6.612, 1.969, 12.426], [4.331, 8.421, 11.068], [8.334, 5.72, 10.82], [0.678, 5.011, 13.03], [9.32, 8.074, 6.519], [2.61, 7.685, 8.604], [4.846, 8.746, 6.275], [6.202, 2.205, 7.535], [6.778, 5.261, 6.736], [0.465, 9.239, 13.129], [9.443, 6.507, 6.89], [0.064, 1.479, 9.884], [8.36, 1.385, 14.133], [1.699, 2.822, 7.726], [9.465, 6.393, 8.522], [7.808, 2.2, 5.484], [0.867, 6.394, 12.285], [7.368, 9.669, 12.396], [3.26, 8.761, 6.052], [0.292, 6.44, 10.781], [5.09, 1.649, 5.219], [9.194, 1.832, 6.26], [2.949, 1.622, 9.83], [2.742, 8.243, 11.414], [9.324, 9.931, 8.414], [10.192, 4.079, 9.954], [3.969, 6.852, 8.918], [2.619, 8.9, 7.529], [6.53, 4.688, 8.236], [9.338, 2.526, 11.997], [5.869, 3.095, 11.538], [3.077, 2.262, 8.362], [6.088, 8.315, 7.181], [6.265, 6.781, 6.691], [9.687, 5.625, 9.948], [1.525, 2.862, 11.618], [3.602, 1.123, 5.704], [4.271, 3.267, 11.431], [8.343, 5.433, 6.391], [1.749, 6.509, 7.892], [7.198, 1.023, 18.133], [0.37, 9.59, 14.746], [5.746, 3.326, 8.613], [9.254, 0.906, 9.104], [5.089, 7.526, 9.889], [5.972, 8.356, 8.814], [3.092, 10.142, 5.202], [4.138, 3.494, 8.462], [4.242, 5.468, 15.918], [0.418, 8.146, 21.673], [0.466, 9.897, 23.627], [9.572, 6.408, 19.765], [1.832, 9.895, 22.152], [1.555, 2.879, 20.022], [10.005, 10.254, 12.358], [7.081, 2.888, 22.171], [0.383, 8.106, 19.534], [5.67, 1.143, 21.682], [2.703, 2.855, 17.985], [9.288, 2.496, 16.63], [9.673, 4.639, 23.263], [6.257, 3.342, 14.9], [8.525, 9.893, 23.693], [0.251, 4.685, 19.568], [3.879, 4.259, 18.762], [8.192, 4.638, 21.884], [3.745, 2.656, 16.341], [7.081, 6.389, 22.171], [3.268, 9.893, 23.687], [8.527, 6.392, 23.693], [1.832, 2.894, 22.15], [9.537, 10.086, 19.494], [8.148, 6.437, 18.278], [1.761, 8.357, 18.099], [1.359, 4.459, 17.936], [7.084, 9.89, 22.166], [6.953, 8.251, 18.159], [0.882, 1.821, 14.345], [5.711, 2.888, 23.643], [5.666, 4.638, 21.684], [1.831, 6.395, 22.152], [2.947, 8.146, 21.868], [6.847, 4.674, 18.055], [8.196, 8.14, 21.879], [9.671, 8.141, 23.262], [5.531, 4.849, 19.542], [8.524, 6.43, 16.285], [5.667, 8.134, 21.684], [8.526, 2.888, 23.696], [9.673, 1.142, 23.262], [5.712, 6.387, 23.643], [9.869, 1.053, 15.307], [0.416, 4.644, 21.671], [8.064, 2.964, 18.155], [1.41, 1.134, 17.912], [9.075, 10.137, 16.686], [0.468, 2.894, 23.628], [5.707, 0.955, 19.565], [6.536, 2.882, 19.922], [4.414, 4.642, 23.265], [5.71, 9.891, 23.634], [2.862, 10.081, 18.182], [9.452, 8.111, 17.996], [2.95, 1.143, 21.866], [9.33, 4.696, 17.992], [4.414, 8.142, 23.265], [5.839, 6.33, 10.625], [4.562, 9.546, 19.253], [0.322, 1.179, 19.624], [2.945, 4.647, 21.869], [0.467, 6.392, 23.629], [9.643, 8.142, 15.872], [0.42, 1.148, 21.671], [4.416, 1.141, 23.263], [3.407, 9.919, 16.39], [9.453, 2.718, 19.566], [8.198, 1.141, 21.876], [10.006, 4.891, 16.01], [3.269, 2.894, 23.679], [3.269, 6.396, 23.684], [5.686, 8.117, 19.597], [1.567, 9.964, 20.064], [3.914, 1.416, 18.843], [7.647, 3.132, 13.794], [6.921, 9.856, 20.082], [6.878, 6.436, 20.065], [8.19, 9.769, 18.282], [1.255, 4.124, 15.475], [4.467, 3.89, 15.211], [3.313, 3.677, 13.812], [0.124, 7.638, 13.082], [8.213, 8.542, 14.601], [2.448, 6.804, 12.102], [1.554, 6.367, 19.968], [7.093, 7.013, 12.828], [8.336, 0.665, 12.06], [0.559, 6.667, 16.035], [8.891, 4.218, 14.483], [1.518, 3.502, 13.827], [3.88, 10.26, 14.184], [4.622, 6.77, 19.035], [5.565, 8.845, 14.086], [2.726, 6.291, 17.392]]}, "notes_on_the_results": {"known_limit": "Where our DFT code holds a lanthanide's 4f shell in the core, it uses pslibrary's PAW files with an added f projector. That projector was set by agreement with VASP, so a repeat in VASP isn't wholly independent. "}, "run_times": ["melt and quench of 2 cells with the learned potential PET-MAD, 64 runs (167 atoms): 2,218 to 6,392 s each on 4 vCPUs (AMD EPYC, Intel Xeon).", "r²SCAN relaxation in our DFT code, 128 runs (167 atoms): 130 to 1,013 s each on 16 vCPUs (AMD EPYC, Intel Xeon).", "HSE06 single point in our DFT code, 4 runs (167 atoms): 500 to 757 s each on 16 vCPUs (AMD EPYC)."]}